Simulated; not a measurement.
{"formula": "Sc2Fe2Ga2C", "space_group": "C2/m", "property": "Bader charges", "method": {"name": "r²SCAN, with Bader's analysis of the density", "program": "our DFT code", "known_error": "In our tests on over 100 crystals, our DFT code's and VASP's mean charges of an element differed by 0.01 e in the median, and by about 0.3 e at most, in perchlorates, where our DFT code's match a calculation with all the electrons."}, "notes": ["A Bader charge is not an oxidation state: in a salt it's usually smaller, and in an alloy it also counts how the atoms share the space.", "Our own script averages the atoms' charges, and gives any maximum of the density on a bond between two like atoms of a non-metal or metalloid to those atoms.", "Electrons between the atoms, as in an electride, count as an atom's unless the density has a maximum there.", "The remaining notes are on the crystal's structure and ground state.", "r²SCAN puts the magnetic metals Cr, Fe and Co too low in energy beside many of their compounds, so one that has been made can seem unstable, most of all where that element is among its competing phases.", "r²SCAN can give a metal moments that are too large, or that the real one lacks, and can choose the wrong order."], "structure": {"cell": {"a": 10.618, "b": 3.371, "c": 7.031, "beta": 123.85}, "sites": [["Sc", "4i", 0.4383, 0, 0.7357], ["Fe", "4i", 0.1952, 0, 0.065], ["Ga", "4i", 0.139, 0, 0.6553], ["C", "2a", 0, 0, 0]], "relaxed_in": "r²SCAN", "starting_structure": "a calculated one from the Alexandria database"}, "values": {"mean_charges_e": {"Sc": 1.62, "Fe": 0.06, "Ga": -0.79, "C": -1.77}, "mean_basin_volumes_Å3": {"Sc": 11.0, "Fe": 13.4, "Ga": 21.1, "C": 13.5}}, "ground_state": {"method": "r²SCAN", "program": "our DFT code", "energy_above_hull_meV_per_atom": 8, "magnetic_order": "antiferromagnetic"}, "run_times": {"this_property": ["Our DFT code, r²SCAN single point with Bader charges (14 atoms, 400 k-points, spin-polarised): 69 s on 16 vCPUs (AMD EPYC)."]}}